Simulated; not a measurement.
{"formula": "Ta3Ga", "space_group": "Cmcm", "property": "Bader charges", "method": {"name": "r²SCAN, with Bader's analysis of the density", "program": "our DFT code", "known_error": "In our tests on over 100 crystals, our DFT code's and VASP's mean charges of an element differed by 0.01 e in the median, and by about 0.3 e at most, in perchlorates, where our DFT code's match a calculation with all the electrons."}, "notes": ["Sites are numbered by element in the order of the structure's list, and are given only where an element's atoms differ by 0.05 e or more.", "A Bader charge is not an oxidation state: in a salt it's usually smaller, and in an alloy it also counts how the atoms share the space.", "Our own script averages the atoms' charges, and gives any maximum of the density on a bond between two like atoms of a non-metal or metalloid to those atoms.", "Electrons between the atoms, as in an electride, count as an atom's unless the density has a maximum there.", "The values leave out spin–orbit coupling."], "caution": "The crystal's structure or ground state is in some doubt; see the notes after the results.", "values": {"mean_charges_e": {"Ta": 0.26, "Ga": -0.79}, "charges_of_unlike_sites_e": {"Ta1": 0.13, "Ta2": 0.33}, "mean_basin_volumes_Å3": {"Ta": 17.2, "Ga": 16.8}}, "structure": {"cell": {"a": 6.201, "b": 9.487, "c": 4.65}, "sites": [["Ta", "4c", 0, 0.1327, 0.25], ["Ta", "8g", 0.2385, 0.3919, 0.25], ["Ga", "4c", 0, 0.6574, 0.25]], "relaxed_in": "r²SCAN", "starting_structure": "a calculated one from the Alexandria database"}, "ground_state": {"method": "r²SCAN", "program": "our DFT code", "energy_above_hull_meV_per_atom": 49, "magnetic_order": "none"}, "notes_on_the_results": {"notes": ["The remaining notes are on the crystal's structure and ground state.", "Learned potentials relaxed some other structures of this formula and put them higher, and DFT didn't calculate them, so one may still be lower."]}, "run_times": {"this_property": ["Our DFT code, r²SCAN single point with Bader charges (8 atoms, 672 k-points): 49 s on 4 vCPUs (AMD EPYC)."]}}